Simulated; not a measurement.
{"film": "amorphous In₂O₃", "defect": "one H in an oxygen vacancy", "method": "Plane-wave PAW DFT in VASP 6.6.1, with the potentials In_d, Ga_d_GW, Zn, O and H, at 450 eV, in a periodic amorphous cell of about 72 metal atoms, made self-consistent at the one k-point (¼, ¼, ¼). Each run begins with a rough one in PBEsol, which in a charged cell gives a BRMIX warning, as it starts from neutral atoms. Every run is a single point at a structure that r²SCAN relaxed in our DFT code, in a cell that a learned potential had quenched. A defect's structure is a minimum from a search about one site. It needn't be the lowest there, nor its charge the stable one. The cell has one defect for about 100 O, and a uniform background cancels any charge. Its O are matched to the perfect film's by the least movement, which also names any vacant site, and a distance from the defect is from the nearest of that site and its H. r²SCAN and LAK are meta-GGAs, and HSE06 is a screened hybrid. A quadrupole coupling, as NMR sees it, is C_Q = eQV_zz/h, where V_zz is the largest principal value in size of the electric field gradient at the nucleus, with the atoms at rest and no spin. η is that tensor's asymmetry, from 0 to 1, and near 1 the sign of C_Q means little. Q is 2.85783 for ²H, −25.58 for ¹⁷O, 772 for ¹¹⁵In, 107 for ⁷¹Ga and 122 for ⁶⁷Zn, in mb (Pyykkö, Mol. Phys. 116, 1328, 2018), the last good to 8%. The cores are frozen, so their polarisation is left out. The atoms described are any H, any hydroxyl's O, the nearest metal to any H on metal and, where electrons are trapped, the nearby metal or pair of metals whose spheres gain most s electrons in r²SCAN. Beside an H, those must also match the metals that hold the electrons in our DFT code. If that leaves no O or no metal, the most changed one is added, which is that within 4 Å whose 1s level the defect moves most, up or down. In, Ga and Zn count as bonded to O within 2.65, 2.35 and 2.5 Å, and to H within 2.45, 2.2 and 2.25, and H to O within 1.3.", "film's_making": "The film is modelled by 7 cubic, periodic and stoichiometric cells of 180 atoms, with no surface and no hydrogen of their own. A learned potential cooled each from a melt, at 30 K/ps from 1,900 to 700 K, at no pressure. Most compositions were cooled more slowly, but those like this one then tend to crystallise. 5 more of this film's cells were dropped for beginning to crystallise. r²SCAN relaxed the cells to zero pressure, though a cube keeps a shear stress of about 1 GPa, and aged them: it put a vacancy (neutral, and +2) or a proton at each O, or a hydride beside each metal atom, relaxed, undid that and relaxed again, and kept any form that was over 0.04 eV lower with no O–O or metal–metal bond. A wider search can still find lower ones. A sputtered or ALD film isn't made so, and its structure may differ.", "known_errors": "Against PySCF's r²SCAN with all electrons in 11 small molecules, the gradients at In, Ga and Zn were on average 10 to 12% too small with the usual potentials, and 2 to 4% with semicore ones, which free the next s and p shells. With either they were about 4% too small at O, and 3% too large at H. In four cells of amorphous InGaZnO₄, semicore potentials raised In's by 10%, Ga's by 9% and Zn's by 4%. No value here is corrected for that. In five defects' cells with the usual potentials, a cutoff of 600 eV or four k-points moved an element's in r²SCAN by under 1% on average. No larger cell was tried, and no second code has repeated a film.", "lab_check": "Against seven measured couplings of Zn, Ga and O in crystalline oxides and hydroxides, r²SCAN's median miss was 20%, which misses our bar of 15%, LAK's 20% and HSE06's 18%. r²SCAN's were 20 to 26% too small at three Ga, 43% at the one Zn, and up to 17% too large at three O. With semicore potentials, which we tried afterwards, its median miss was 18%. We found none at In or H, or in a film.", "series": "Quadrupole couplings: single H atoms in oxygen vacancies in amorphous In₂O₃", "cell": {"name": "cell 2, site 110", "atoms_with_no_defect": "In72 O108", "side_Å": 13.55, "film's_density_g/cm³": 6.77}, "charge": "+1", "hydrogen_is": "H on metal", "metals_about_the_vacant_site_in_the_perfect_film": "In3", "atoms_within_4_Å_of_the_defect_or_described_below,_by_their_numbers_in_this_cell,_xyz_in_Å": "the vacant site: -0.21 0.06 0.03; H 179: 0.00 0.00 0.00; In 15: -0.50 0.17 -1.82; In 51: 0.94 0.69 1.51; O 156: 0.10 2.25 -1.66; In 54: -1.63 -2.45 0.33; O 105: -1.49 -1.84 -1.76; O 122: 1.40 -1.36 2.17; O 132: -3.06 -0.55 0.42; O 163: 2.40 1.84 0.15; O 164: 0.34 -3.01 -0.05; O 100: -2.41 0.95 -2.06; O 177: -0.48 0.47 3.23; O 98: 0.46 2.84 1.62; O 77: -1.57 -2.01 2.31; O 79: -2.71 2.03 1.67; In 34: -2.56 0.15 2.75; O 96: 0.70 0.21 -3.58; In 48: -3.62 1.57 -0.24; O 87: 3.19 -0.85 -1.99; In 60: -3.45 -0.99 -2.01; In 7: -1.45 3.65 1.27", "nuclei": [{"nucleus": "²H of atom 179", "is": "an H on metal", "neighbours_(and_how_many_O_each_metal_has)": "In at 1.89 Å (4 O), In at 1.91 Å (5 O); nearest O at 2.80 and 2.92 Å", "C_Q_MHz": {"r²SCAN": 0.065, "LAK": 0.068, "HSE06": 0.067}, "η": {"r²SCAN": 0.15, "LAK": 0.16, "HSE06": 0.15}}, {"nucleus": "¹⁷O of atom 105", "is": "the most changed O within 4 Å", "neighbours_(and_how_many_O_each_metal_has)": "In at 2.15 Å (6 O), In at 2.18 Å (5 O), In at 2.24 Å (4 O), In at 2.42 Å (5 O)", "from_the_defect_Å": 2.91, "in_the_perfect_film": "In at 2.13 Å (6 O), In at 2.17 Å (5 O), In at 2.30 Å (5 O), In at 2.37 Å (6 O)", "moved_from_there_Å": 0.04, "in_the_perfect_film_in_r²SCAN": {"C_Q_MHz": 1.09, "η": 0.67}, "C_Q_MHz": {"r²SCAN": 1.59, "LAK": -1.52, "HSE06": 1.68}, "η": {"r²SCAN": 0.92, "LAK": 0.97, "HSE06": 0.84}}, {"nucleus": "¹¹⁵In of atom 15", "is": "the nearest metal to an H on metal", "neighbours": "O at 2.08, 2.13, 2.17 and 2.24 Å; H at 1.89 Å; nearest metal In at 3.17 Å", "from_the_defect_Å": 1.88, "in_the_perfect_film": "O at 2.05, 2.07, 2.10, 2.15 and 2.30 Å; nearest metal In at 3.14 Å", "moved_from_there_Å": 0.17, "in_the_perfect_film_in_r²SCAN": {"C_Q_MHz": -119, "η": 0.5}, "C_Q_MHz": {"r²SCAN": -62, "LAK": -58, "HSE06": -68}, "η": {"r²SCAN": 0.4, "LAK": 0.4, "HSE06": 0.33}}], "other_atoms_within_4_Å": {"columns": "the atom (and its neighbours), its distance from the defect in Å, C_Q in MHz in the perfect film in r²SCAN, the same here in r²SCAN, LAK and HSE06, and η here in r²SCAN", "rows": ["In 51 (5 O and 1 H, was 6 O) 1.91 -260 151 148 156 0.34", "O 156 (In4) 2.78 -2.62 2.79 2.66 2.90 0.85", "In 54 (5 O) 2.90 268 -261 -260 -276 0.60", "O 122 (In4) 2.92 -2.58 -3.02 -2.83 -3.13 0.17", "O 132 (In5) 2.94 1.78 -1.54 -1.49 -1.57 0.84", "O 163 (In4) 3.02 2.50 2.90 2.71 3.03 0.32", "O 164 (In3) 3.03 5.42 4.80 4.33 5.12 0.56", "O 100 (In4) 3.16 -2.84 -2.81 2.63 -2.99 0.90", "O 177 (In4) 3.24 1.00 1.30 1.26 1.33 0.94", "O 98 (In4) 3.27 -2.22 1.86 -1.79 -1.93 1.00", "O 77 (In4) 3.37 2.00 -3.29 -3.08 -3.44 0.67", "O 79 (In4) 3.58 -3.12 -3.18 -2.95 -3.39 0.89", "In 34 (7 O) 3.60 123 126 127 132 0.47", "O 96 (In4) 3.65 1.56 -1.67 -1.52 -1.81 0.91", "In 48 (6 O) 3.74 122 113 112 117 0.24", "O 87 (In3) 3.85 5.04 4.91 4.43 5.24 0.66", "In 60 (6 O) 3.97 -98 -75 -75 -78 0.81", "In 7 (5 O) 3.99 240 233 230 246 0.87"]}, "run_times": ["r²SCAN ground state, with core levels and field gradients, in VASP, 2 runs (180 atoms): 560 to 587 s each on 16 vCPUs (AMD EPYC, Intel Xeon).", "LAK ground state, with core levels and field gradients, in VASP (180 atoms): 1,113 s on 16 vCPUs (AMD EPYC).", "HSE06 ground state, with core levels and field gradients, in VASP (180 atoms): 3,572 s on 16 vCPUs (AMD EPYC)."]}